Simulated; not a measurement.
{"formula": "CaPd4Bi", "space_group": "F-43m", "property": "optical response and colour of a metal", "method": {"name": "r²SCAN", "program": "dft", "known_error": "In our tests on 21 metals, its reflectance near 633 nm missed the measured one by 4 percentage points in the median, but by 19 to 28 in copper, TiN and AuAl₂, and in an earlier test by 38 in VN."}, "notes": ["The spectrum is that of independent particles, without local fields or spin–orbit coupling. The free electrons' damping isn't calculated, but taken as 0.1 eV. The transitions between bands are smeared by 0.1 eV, and their lifetimes, which would smooth peaks and dips, are left out.", "A reflectance is a flat surface's at normal incidence, and the colour is that of its mirror reflection in daylight. They and ε are means over polarisations. The film is free-standing and has that mean ε, and the sunlight is AM1.5G. The sphere is far smaller than the wavelength, and a value for a range is a mean over photon energy.", "The lowest plasmon is taken as the first energy at which ε₁ rises through zero with an ε₂ under 2, or under 5 if that zero is sharp. The strongest peak of energy loss can lie far higher. Over 8 eV ε₁ often grazes zero, so the plasmon can be many eV wide, and another zero could have counted. Its energy hasn't been tested against measurement."], "structure": {"cell": {"a": 7.652}, "sites": [["Ca", "4a", 0, 0, 0], ["Pd", "16e", 0.6248, 0.6248, 0.6248], ["Bi", "4c", 0.25, 0.25, 0.25]], "relaxed_in": "r²SCAN", "starting_structure": "a calculated one from the Alexandria database"}, "values": {"unscreened_plasma_energy_of_free_electrons_eV": 3.64, "lowest_plasmon_eV": 9.3, "interband_onset_eV": null, "reflectance_percent": {"450 nm": 52, "550 nm": 59, "633 nm": 64, "650 nm": 62}, "permittivity_at_633_nm": {"ε1": -8.2, "ε2": 27}, "interband_ε2": {"0.5 eV": 122, "0.75 eV": 48, "1 eV": 26, "1.25 eV": 22, "1.5 eV": 21, "2 eV": 25, "3 eV": 12, "5 eV": 6.4}, "plasmonic_quality_−ε1/ε2_at_633_nm": 0.3, "colour_CIELAB": {"L*": 81, "a*": 5, "b*": 8, "C*": 9}, "sunlight_absorbed_by_an_opaque_piece_percent": 39, "daylight_through_a_10_nm_film_percent": 27, "absorption_of_a_small_sphere_in_water_um2_per_um3": {"400 to 700 nm": 18, "700 to 1350 nm": 5.6}, "mean_interband_ε2_from_800_to_2500_nm": 40}, "ground_state": {"method": "r²SCAN", "program": "dft", "energy_above_hull_meV_per_atom": 73, "magnetic_order": "none"}, "notes_on_the_results": {"notes": ["The mean ε₁ first rises through zero at 1.47 eV, but with an ε₂ of 21 that is too damped to count as a plasmon. The lowest zero that is sharp, or has little loss, is the plasmon at 9.30 eV.", "Up to 8 eV, the mean ε₂ of the transitions between bands has local peaks of 27 at 1.8 eV and 11 at 4.2 eV. It is already over 1 at 0.3 eV, the lowest energy that is looked at, so no onset is given. A clear window, in which it stays under 1 just above the plasmon, is looked for only where the plasmon lies under 5 eV.", "Between 0.5 and 5 eV, a small sphere of it in water absorbs with its most prominent peak at 3.64 eV, where its cross-section for each volume is 42 μm² per μm³ and ε is −1.1 + 8.5i. By 5 eV that cross-section has risen further, to 81. The sphere's plasmon needs ε₁ near −3.5 and a small ε₂."]}, "run_times": {"this_property": ["r²SCAN single point with independent-particle optics (6 atoms, 8×8×8 k-mesh, 108 bands, k·p interpolation between the k-points): 46 s on 4 vCPUs (AMD EPYC)."]}}